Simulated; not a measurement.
{"formula": "(NH4)2NaInF6", "space_group": "Fm-3m", "property": "Seebeck coefficient against doping and temperature", "of": {"carriers": "electrons"}, "method": {"name": "Boltzmann equation at a constant relaxation time, on r²SCAN's bands with spin–orbit coupling", "program": "The DFT code and BoltzTraP2 26.3.1", "known_error": "In our only tests with gaps over 1 eV in r²SCAN, on three oxides and TiCoSb, whose gaps reach 2.2 eV, it fell short of all 14 measured coefficients, typically by a third."}, "notes": ["BoltzTraP2 interpolated the bands from 51 k-points that symmetry leaves distinct, and misses further points near the edges by about 3 meV.", "Each mass is that of one parabolic band with as many electrons and the same conductivity or Seebeck coefficient.", "While one sign of carrier conducts, the coefficient depends on how the relaxation time changes with energy, and not on its length. The second set of values has scattering in proportion to the density of states, which in doped crystals missed measurements by more, nearly always falling short, and sometimes had the wrong sign.", "The highest power factor is sought among the dopings of 10¹⁷ to 10²¹ per cm³ that give the coefficient the carriers' own sign, and leave the Fermi level within 0.5 eV of the gap.", "Doping only moves the Fermi level in the static crystal's bands, which is crude at 10²¹ per cm³. Phonon drag and polarons are left out, and whether the crystal can be so doped or so heated isn't calculated.", "The remaining notes are on the crystal's structure and ground state.", "The gap in r²SCAN is typically 20 to 30% too narrow, by our tests."], "caution": "Some of these results are doubtful; see the notes after them.", "structure": {"cell": {"a": 8.571}, "sites": [["Na", "4a", 0, 0, 0], ["In", "4b", 0.5, 0.5, 0.5], ["N", "8c", 0.25, 0.25, 0.25], ["H", "32f", 0.1812, 0.1812, 0.1812], ["F", "24e", 0.2569, 0, 0]], "relaxed_in": "r²SCAN", "starting_structure": "a calculated one from the Materials Project"}, "values": {"net_doping_per_cm3": [1e+18, 1e+19, 1e+20, 1e+21], "seebeck_coefficient_microvolt_per_K": {"300 K": [-418, -226, -76, null], "600 K": [-508, -312, -135, null], "900 K": [-562, -364, -178, null]}, "seebeck_coefficient_with_scattering_by_density_of_states_microvolt_per_K": {"300 K": [-369, -182, -50, null], "600 K": [-460, -265, -97, null], "900 K": [-512, -316, -135, null]}, "conductivity_over_relaxation_time_1e18_per_ohm_m_s": {"300 K": [0.05, 0.5, 4.8, null], "600 K": [0.049, 0.48, 4.7, null], "900 K": [0.047, 0.47, 4.6, null]}, "fermi_level_above_the_conduction_band_bottom_eV": {"300 K": [-0.06, 0.01, 0.13, null], "600 K": [-0.18, -0.05, 0.12, null], "900 K": [-0.31, -0.13, 0.09, null]}, "conductivity_mass_in_electron_masses": {"300 K": [0.57, 0.57, 0.59, null], "600 K": [0.58, 0.58, 0.6, null], "900 K": [0.59, 0.6, 0.61, null]}, "seebeck_mass_in_electron_masses": {"300 K": [0.56, 0.56, 0.56, null], "600 K": [0.56, 0.56, 0.57, null], "900 K": [0.57, 0.57, 0.57, null]}, "highest_power_factor_over_relaxation_time_1e10_W_per_m_K2_s": {"300 K": 3.1, "600 K": 8.6, "900 K": 15}, "doping_at_that_power_factor_per_cm3": {"300 K": 4e+19, "600 K": 1e+20, "900 K": 2e+20}, "seebeck_coefficient_at_that_power_factor_microvolt_per_K": {"300 K": -131, "600 K": -135, "900 K": -136}, "gap_of_these_bands_eV": 6.17}, "ground_state": {"method": "r²SCAN", "program": "dft", "energy_above_hull_meV_per_atom": 7, "magnetic_order": "none"}, "notes_on_the_results": {"notes": ["The bands have a gap of 6.17 eV, against a gap of 6.18 eV without spin–orbit coupling.", "Within 0.3 eV of their bottom, the conduction bands have minima at Γ (one valley).", "A null Seebeck coefficient at one doping is where the Fermi level would lie over 0.5 eV beyond the gap, which wasn't calculated."]}, "run_times": {"this_property": ["r²SCAN+SOC single point with band energies, 3 runs (18 atoms, 4×4×4 k-mesh): from 4 s (bands at 16 k-points) to 21 s (bands at 57 k-points) on 16 vCPUs, summing to 34 s.", "BoltzTraP2, band interpolation and Boltzmann transport (18 atoms, 15 bands, 51 irreducible k-points): 9 s on 4 vCPUs (AMD EPYC).", "BoltzTraP2, band interpolation and search for valleys (18 atoms, 15 bands, 51 irreducible k-points): 4 s on 4 vCPUs (AMD EPYC).", "Together these used 9.9 vCPU-minutes."]}}